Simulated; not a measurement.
{"formula": "SbBO3", "space_group": "P-1", "property": "electric field gradients and quadrupole couplings", "method": {"name": "r²SCAN+rVV10", "program": "dft", "known_error": "In our tests on 74 crystals, 83 quadrupole couplings of various elements lay typically 10% from the measured ones, and within 25% four times in five, though small ones can be far off."}, "notes": ["The gradients are for atoms at rest. Vzz is the tensor's principal value of largest size. A coupling is the size of eQVzz/h, for the isotope's tabulated quadrupole moment Q (Stone, IAEA, INDC(NDS)-0833, 2021). A site's number counts its element's sites in the structure's order.", "Spin–orbit coupling is left out, which can move the gradients at and beside Sb. In our tests it moved some heavy elements' by next to nothing, and Bi's in Bi₂Se₃ by over half.", "The remaining notes are on the crystal's structure and ground state.", "The gap in r²SCAN+rVV10 is typically 20 to 30% too narrow, by our tests."], "caution": "The crystal's structure or ground state is in some doubt; see the notes after the results.", "values": {"sites": {"Sb": {"Vzz_1e21_V_per_m2": -35.8, "asymmetry": 0.14, "Vzz_axis": "at 53° to its shortest bond (to O)", "isotope": "121Sb", "quadrupole_coupling_size_MHz": 470, "highest_NQR_line_MHz": 140}, "B": {"Vzz_1e21_V_per_m2": 2.68, "asymmetry": 0.19, "isotope": "11B", "quadrupole_coupling_size_MHz": 2.63, "highest_NQR_line_MHz": 1.33}, "O1": {"Vzz_1e21_V_per_m2": -9.18, "asymmetry": 0.79, "isotope": "17O", "quadrupole_coupling_size_MHz": 5.68, "highest_NQR_line_MHz": 1.56}, "O2": {"Vzz_1e21_V_per_m2": 8.99, "asymmetry": 0.55, "isotope": "17O", "quadrupole_coupling_size_MHz": 5.57, "highest_NQR_line_MHz": 1.59}, "O3": {"Vzz_1e21_V_per_m2": 6.89, "asymmetry": 0.72, "isotope": "17O", "quadrupole_coupling_size_MHz": 4.26, "highest_NQR_line_MHz": 1.18}}}, "structure": {"cell": {"a": 4.61, "b": 4.759, "c": 6.175, "alpha": 78.75, "beta": 77.83, "gamma": 85.78}, "sites": [["Sb", "2i", 0.1022, 0.2489, 0.2445], ["B", "2i", 0.4905, 0.2547, 0.788], ["O", "2i", 0.2353, 0.3738, 0.9069], ["O", "2i", 0.2718, 0.5789, 0.3206], ["O", "2i", 0.4984, 0.9716, 0.7763]], "relaxed_in": "r²SCAN+rVV10", "starting_structure": "a calculated one from the Alexandria database"}, "ground_state": {"method": "r²SCAN+rVV10", "program": "dft", "energy_above_hull_meV_per_atom": 54, "magnetic_order": "none"}, "notes_on_the_results": {"notes": ["By Löwdin's projections, Sb's p orbital along the axis of Vzz holds 0.79 electrons, and the two across it 0.49 each on average. These counts move charge from anions to cations, so they compare only between sites with like neighbours, and to about 0.03 electron. In our tests such counts followed large changes of a gradient, but not always those of about 10%.", "The remaining notes are on the crystal's structure and ground state.", "Started from a learned potential's guess instead, DFT relaxes the crystal into another form, with space group P-1 and 13.53 Å³ per atom, which is 4 meV per atom lower.", "Another structure of this formula, one built by analogy with a form of BiBO₃, in space group P2_1/c, lies 20 meV per atom below the crystal."]}, "run_times": {"this_property": ["r²SCAN+rVV10 single point with electric field gradients (10 atoms, 320 k-points): 6 s on 16 vCPUs (AMD EPYC).", "r²SCAN+rVV10 single point (10 atoms, 320 k-points): 9 s on 16 vCPUs (AMD EPYC).", "Together these used 4.0 vCPU-minutes."]}}